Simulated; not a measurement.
{"fragment": "SiH2OC(CH3)(CHC(CH3)(O))", "formula": "SiC5H9O2", "face": "Ir(111)", "about": "Part of a network of reactions for the thermal atomic layer deposition of Ir on itself. The slab was cut from the crystal at rev-vdW-DF2's lattice (a = 3.859 Å), and is 11.1 Å thick, with its lowest 67% of atoms held. In rev-vdW-DF2's tests of this slab with Cl, CO and an adatom, a finer k-mesh than the energies' moved an energy of adsorption by up to 0.02 eV (1.0%), a wider cell (where the site was the same) by 0.05 eV (2.3%), and more held layers by 0.06 eV (2.9%), where the percentages are of those energies' mean size.", "method": "Plane-wave PAW DFT. rev-vdW-DF2 made the structures and vibrations, from starts that learned potentials proposed, and r²SCAN+rVV10, optB88-vdW and RPBE are single points on those structures. optB88-vdW is close kin to rev-vdW-DF2, so their agreement shows little, and RPBE has no dispersion, so it binds large fragments too weakly. A star marks what is adsorbed. Each fragment is alone in its cell on a clean face, where a film that grows is crowded and rough. Energies are electronic, with no zero-point energy unless they say so. The slab is Ir96, with its lowest 64 atoms held, in a cell of 1.03 nm² by 30 Å, with a dipole correction. Its k-mesh is 2×2 shifted for structures and 3×3 shifted for energies, which are extrapolated from a Gaussian smearing of 0.2 eV. Each energy had a search for lower electronic states. rev-vdW-DF2's also tested for a magnet, and the other methods have spin only where it found one. Free molecules and solids were relaxed in rev-vdW-DF2 too, in cells and meshes of their own, and each method has one cutoff for them and the slab. Atoms count as bonded within 1.22 times the sum of their covalent radii plus 0.1 Å, and hollows of different stacking aren't told apart. Wavenumbers are with the slab held still, so by the reduced mass the stretch of a bond to one of its atoms is too low, by up to about half where that atom is much the lighter.", "search": "The learned potential PET-MAD relaxed 112 starts, which were made by docking it at random sites. It then tried 96 changes to the lowest. Another learned potential relaxed 144 more starts. DFT relaxed 6 of the proposed structures.", "known_errors": ["Against 9 binding energies of H, O and small molecules on Ru, Rh and Ir, derived from measurements, the mean absolute error was 0.33 eV (29% of the mean size) in rev-vdW-DF2, 0.49 (43%) in r²SCAN+rVV10, 0.33 (29%) in optB88-vdW and 0.29 (25%) in RPBE. In rev-vdW-DF2, all of them were too strong. RPBE's error is mostly that of NH₃ and two alkanes, which it binds too weakly or not at all. In rev-vdW-DF2, 7 differences between them of over 0.2 eV (0.61 on average) were 25% off, and 100% had the right sign. So rev-vdW-DF2 missed our pass mark (0.2 eV and 25%, with differences under 50% off and 85% right in sign). Trends between faces are barely tested. No measured case had a halogen, a precursor or a large ligand, or was on Mo or a compound.", "A random 75 early fragments were searched again, about three times as hard and from another seed. In rev-vdW-DF2 that found a state over 0.1 eV lower (3% of a mean formation energy) in 6 of them, by at most 0.8 eV. The larger ones among them had had about 50 to 65 starts on PET-MAD, where later ones have 112."], "first_starts_that_became_something_else_on_PET-MAD": {"SiHOC(CH3)(CHC(CH3)(O))* + H*": 78, "cyclo[C(CH3)CHC(CH3)OSiHO]* + H*": 8, "SiOC(CH3)(CHC(CH3)(O))* + 2 H*": 6, "cyclo[C(CH3)(CHC(CH3)(O))OSi]* + 2 H*": 3, "others": 3}, "formation_energy_eV": {"reaction": "5 CH4(g) + 2 H2O(g) + SiH4(g) → SiH2OC(CH3)(CHC(CH3)(O))* + 9.5 H2(g)", "rev-vdW-DF2": 2.35, "r²SCAN+rVV10": 2.48, "optB88-vdW": 2.31, "RPBE": 5.43, "range": "3.12 eV, 99% of their mean size (0.17 eV without RPBE)", "signs": "agree"}, "in_rev-vdW-DF2": {"bonded": "O to 1 Ir (×2); C to 1 Ir (×2); Si to 3 Ir", "bonds_to_the_slab_Å": {"O6–Ir(s)": [2.12], "C7–Ir(s)": [2.15], "C9–Ir(s)": [2.13], "O14–Ir(s)": [2.17], "Si15–Ir(s)": [2.38, 2.75, 2.83]}, "own_bonds_Å": {"C1–C5": 1.5, "C5–O6": 1.26, "C5–C7": 1.46, "C7–C9": 1.54, "C9–C10": 1.52, "C9–O14": 1.48, "O14–Si15": 1.78, "Si15–H16": 1.5, "Si15–H17": 1.51}, "bader_charge_e": 0.09, "bader_charges_e": {"C1": 0.01, "C5": 0.81, "O6": -1.06, "C7": -0.1, "C9": 0.3, "C10": 0.02, "O14": -1.2, "Si15": 2.34}, "work_function_eV": {"clean": 5.75, "with_it": 4.49}, "d_band_centre_of_the_bonded_atoms_when_clean_eV": -2.13, "largest_move_of_a_slab_atom_Å": 0.13, "wavenumbers_cm-1": "43 56 107 119 137 155 208 223 240 255 281 289 314 325 351 435 501 523 573 589 646 655 720 800 836 873 917 965 977 994 1029 1056 1115 1176 1303 1336 1345 1396 1412 1417 1430 1495 2058 2082 2904 2937 2973 2993 3003 3036 3056", "poses_and_their_eV_above_it_on_the_structures_mesh": [["O to 1 Ir (×2); C to 1 Ir (×2); Si to 3 Ir", 0.0], ["C to 1 Ir (×3); O to 1 Ir; Si to 1 Ir", 0.18], ["C to 1 Ir (×2); O to 1 Ir; C to 2 Ir; H to 1 Ir; Si to 1 Ir", 0.19], ["O to 1 Ir; C to 1 Ir (×2); Si to 1 Ir", 0.27]], "structure_Å": "C1 0.00 0.00 3.89; H2 0.39 -0.61 4.72; H3 0.77 0.76 3.66; H4 -0.93 0.50 4.17; C5 -0.19 -0.84 2.66; O6 -1.35 -0.86 2.15; C7 0.94 -1.60 2.13; H8 1.86 -1.38 2.70; C9 0.74 -3.13 2.06; C10 -0.06 -3.75 3.19; H11 0.43 -3.54 4.16; H12 -1.07 -3.34 3.20; H13 -0.14 -4.84 3.06; O14 2.13 -3.61 2.10; Si15 2.82 -5.25 2.13; H16 3.81 -5.04 3.24; H17 1.73 -6.11 2.71; Ir(s) -1.51 -1.07 0.05; Ir(s) 1.25 -1.03 0.08; Ir(s) -0.08 -3.45 0.12; Ir(s) 2.65 -3.40 0.00; Ir(s) 3.96 -5.80 0.12; Ir(s) 1.20 -5.84 -0.01"}, "doubts": ["Some of these results are doubtful; see the notes after them."], "notes_on_the_results": {"doubts": ["It has a pose 0.74 eV lower in rev-vdW-DF2 that counts as broken, though its Si–H distance is only 2.19 Å, so its energy depends on where a bond is taken to end.", "In DFT 2 of its 6 starts didn't stay whole, and the lowest of those became SiHOC(CH3)(CHC(CH3)(O))* + H*, so this minimum may be a high and short-lived one, whose energy is no guide to how strongly the face binds it."]}, "run_times": ["a search for a fragment's poses with the learned potential PET-MAD (113 atoms): 896 s on 16 vCPUs (AMD EPYC).", "relaxations with a learned potential, and not DFT (113 atoms): 25 s on one shared H100.", "rev-vdW-DF2 relaxation of a slab, 7 runs (96 to 113 atoms): 58 to 463 s each on 16 vCPUs (AMD EPYC).", "rev-vdW-DF2 single point on a slab, with a search for lower electronic states, 3 runs (96 to 113 atoms): 37 to 754 s each on 16 vCPUs (AMD EPYC).", "r²SCAN+rVV10 single point on a slab, with a search for lower electronic states, 2 runs (96 to 113 atoms): 276 to 343 s each on 16 vCPUs (AMD EPYC).", "optB88-vdW single point on a slab, with a search for lower electronic states, 2 runs (96 to 113 atoms): 70 to 131 s each on 16 vCPUs (AMD EPYC).", "RPBE single point on a slab, with a search for lower electronic states, 2 runs (96 to 113 atoms): 52 to 97 s each on 16 vCPUs (AMD EPYC).", "rev-vdW-DF2 force constants of an adsorbate by finite differences in the DFT code, 3 runs (113 atoms): 1,033 to 1,217 s each on 16 vCPUs (AMD EPYC)."]}